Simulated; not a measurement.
{"material": "amorphous Si₇₃La₁₂Al₁₀B₅ oxide", "family": "silicate glasses and oxynitrides", "design": {"base": "Si", "second": "La", "second_percent": 12, "third": "Al", "third_percent": 10, "fourth": "B", "fourth_percent": 5, "nitrogen": 0}, "nominal_atomic_percent": {"Al": 3.49, "B": 1.75, "La": 4.19, "O": 65.1, "Si": 25.48}, "method": "One cell of this glass, which learned potentials quenched from the melt and DFT then relaxed. One cell's values scatter about the glass's. Springs kept the hot anions from pairing. So fast a quench leaves more disorder than a real glass has, and the composition may really crystallise or unmix. VASP then calculated the cells in r²SCAN+rVV10 at one k-point, without spin. A cell counts as relaxed if no force is over 0.15 eV/Å. A learned potential proposes how the ions follow a strain or a field, and directions in which it slides are pinned. That can leave one cell's modulus a fifth too high. The moduli are Voigt's averages, an upper bound. Neighbours are counted within 1.32 times the cation's usual distance to its three nearest anions, and their means are over the cations. The mean bond length averages each kind of bond's median. The formation energy is from the elements' crystals and molecules, whose runs had their own cutoff and k-meshes, with no correction. The electrons' responses are plain r²SCAN's. The spectrum is of independent electrons on a finer mesh, with the empty bands raised by HSE06's shift. Tauc's line is fitted where α is 30,000 to 200,000 per cm, and no gap is given where it ends well below the cells' lowest transitions. The index is at 633 nm, from ε∞ in a finite field, with that spectrum's dispersion.", "check_against_measurements": {"summary": "Against measurements on dense films and bulk glasses of oxides and oxynitrides, this method's mean error, and its root-mean-square error in a change, were: density 1% low and 5% (45 cases); Young's modulus 18% low and 21% (29 cases); index 1% high and 3% (34 cases); dielectric constant κ 3% low and 37% (76 cases); Tauc gap 13% low and 23% (31 cases, and 1 with no value). Over amorphous materials of all sorts, they were 1% high and 2% for 50 bond lengths, and 1% high and 13% for 53 coordination numbers. No formation energy or thermal conductivity was compared.", "properties": {"density": {"bar": "met", "least_change_taken_as_resolved": "12%"}, "Young's modulus": {"bar": "missed, with an error in a change of 21% (23% among films), against a bar of 11% and 64% for predicting no change", "least_change_taken_as_resolved": "26%"}, "refractive index": {"bar": "missed, with an error in a change of 4.1% among films, against a bar of 3.5% and 19% for predicting no change", "least_change_taken_as_resolved": "7%"}, "dielectric constant κ": {"bar": "missed, with an error in a change of 37% (45% among films), against a bar of 15% and 90% for predicting no change", "least_change_taken_as_resolved": "57%"}, "Tauc gap": {"bar": "missed, with an error in a change of 23%, against a bar of 9% and 39% for predicting no change", "least_change_taken_as_resolved": "26%"}, "mean bond length": {"bar": "missed, with an error in a change of 2.7% among films, against a bar of 2% and 22% for predicting no change", "least_change_taken_as_resolved": "4%"}, "mean coordination number": {"bar": "missed, with an error in a change of 13% (15% among films), against a bar of 10% and 69% for predicting no change", "least_change_taken_as_resolved": "17%"}}}, "atoms_in_the_cell": {"Al": 3, "B": 1, "La": 4, "O": 64, "Si": 26}, "density_g_per_cm3": 2.827, "youngs_modulus_gpa": 69.513, "mean_coordination": 4.265, "mean_bond_length_angstrom": 1.781, "formation_energy_ev_per_atom": -3.076, "bulk_modulus_gpa": 51.978, "shear_modulus_gpa": 27.215, "failures": [], "structure_from_the_learned_potential": {"cubic_cell_side_angstrom": 11.226, "positions_angstrom": {"Al": [[2.387, 0.243, 2.886], [0.702, 4.845, 7.063], [3.295, 6.97, 8.75]], "B": [[9.954, 10.457, 10.677]], "La": [[5.555, 6.409, 0.035], [4.856, 5.721, 3.919], [0.688, 8.925, 7.265], [0.035, 1.439, 5.965]], "O": [[10.335, 4.135, 0.582], [9.345, 5.569, 9.771], [0.024, 10.186, 10.971], [7.788, 1.867, 4.749], [7.988, 10.3, 8.28], [3.979, 8.032, 4.255], [10.43, 10.741, 7.338], [2.265, 5.501, 8.0], [1.358, 0.379, 1.516], [0.434, 5.35, 5.389], [7.414, 4.521, 5.08], [2.062, 8.05, 0.659], [1.905, 0.699, 4.525], [3.763, 6.239, 1.713], [8.733, 8.524, 6.48], [7.768, 0.23, 2.65], [6.965, 9.166, 1.521], [1.808, 11.11, 6.91], [1.162, 5.722, 0.992], [2.56, 3.439, 9.619], [7.994, 10.421, 4.955], [9.209, 7.738, 1.686], [9.857, 5.974, 3.512], [2.598, 10.257, 10.7], [1.62, 3.192, 0.836], [2.559, 9.744, 3.069], [6.243, 5.264, 2.137], [1.937, 8.108, 9.166], [7.472, 7.443, 10.939], [1.722, 3.325, 6.52], [8.982, 1.54, 7.6], [6.109, 6.016, 6.546], [9.967, 8.653, 4.152], [3.996, 10.365, 5.534], [7.684, 4.298, 0.254], [7.818, 7.708, 4.035], [8.091, 3.478, 2.728], [8.938, 9.706, 11.147], [7.694, 3.767, 7.566], [9.686, 0.269, 9.82], [4.144, 7.562, 7.362], [9.832, 3.603, 4.699], [5.635, 0.181, 1.14], [3.802, 4.091, 4.894], [0.398, 4.141, 2.936], [1.387, 1.25, 10.311], [4.104, 7.972, 10.212], [4.246, 5.52, 9.436], [3.808, 1.245, 2.63], [3.822, 1.893, 0.07], [1.782, 7.16, 3.12], [6.701, 8.015, 8.161], [8.626, 6.026, 7.195], [10.041, 0.699, 4.201], [5.806, 2.769, 1.514], [5.942, 8.578, 5.734], [9.335, 7.989, 8.8], [5.63, 10.059, 3.496], [1.588, 8.553, 5.34], [4.166, 3.703, 7.48], [11.124, 6.337, 7.842], [10.496, 3.66, 7.507], [9.095, 3.033, 9.715], [3.735, 1.638, 6.078]], "Si": [[8.532, 8.914, 4.951], [9.281, 7.441, 3.254], [6.491, 10.546, 2.204], [7.457, 5.075, 6.633], [8.179, 8.495, 0.66], [3.341, 4.425, 8.642], [6.951, 3.894, 1.672], [9.264, 0.087, 8.277], [1.323, 11.134, 0.007], [2.358, 2.428, 10.847], [3.325, 3.2, 6.151], [8.473, 0.506, 4.099], [10.823, 4.836, 4.164], [0.549, 4.275, 1.332], [2.34, 8.447, 3.952], [9.648, 6.412, 8.424], [2.233, 6.763, 1.607], [9.148, 4.281, 10.734], [2.889, 0.292, 5.793], [8.274, 3.341, 4.321], [4.733, 1.527, 1.371], [9.102, 3.089, 8.1], [8.137, 8.731, 7.972], [2.674, 8.67, 10.54], [5.679, 7.561, 6.99], [4.9, 9.333, 4.719]]}}, "structure_relaxed_by_dft": {"cubic_cell_side_angstrom": 11.216, "positions_angstrom": {"Al": [[2.401, 0.276, 2.905], [0.706, 4.846, 7.066], [3.284, 6.984, 8.745]], "B": [[9.934, 10.458, 10.673]], "La": [[5.547, 6.438, 0.048], [4.764, 5.679, 3.897], [0.644, 8.897, 7.237], [0.04, 1.432, 5.973]], "O": [[10.33, 4.095, 0.599], [9.385, 5.566, 9.777], [0.011, 10.207, 11.008], [7.789, 1.861, 4.732], [7.954, 10.296, 8.255], [3.958, 8.022, 4.222], [10.389, 10.714, 7.301], [2.259, 5.51, 8.001], [1.367, 0.429, 1.54], [0.469, 5.343, 5.387], [7.436, 4.516, 5.081], [2.028, 8.06, 0.638], [1.935, 0.722, 4.551], [3.715, 6.235, 1.691], [8.708, 8.495, 6.468], [7.767, 0.205, 2.638], [6.958, 9.123, 1.517], [1.799, 11.076, 6.919], [1.124, 5.725, 0.97], [2.557, 3.446, 9.611], [7.981, 10.404, 4.952], [9.226, 7.733, 1.671], [9.878, 5.968, 3.502], [2.594, 10.278, 10.719], [1.652, 3.204, 0.845], [2.546, 9.763, 3.067], [6.204, 5.245, 2.131], [1.926, 8.134, 9.145], [7.49, 7.417, 10.912], [1.729, 3.312, 6.558], [8.984, 1.548, 7.578], [6.092, 5.989, 6.546], [9.968, 8.656, 4.144], [4.002, 10.34, 5.535], [7.689, 4.318, 0.255], [7.823, 7.687, 4.011], [8.099, 3.49, 2.72], [8.912, 9.709, 11.134], [7.675, 3.761, 7.576], [9.684, 0.26, 9.784], [4.133, 7.55, 7.348], [9.847, 3.594, 4.69], [5.619, 0.152, 1.13], [3.781, 4.033, 4.896], [0.439, 4.138, 2.941], [1.375, 1.264, 10.308], [4.086, 7.989, 10.204], [4.237, 5.538, 9.442], [3.824, 1.268, 2.633], [3.831, 1.893, 0.065], [1.735, 7.181, 3.093], [6.682, 7.995, 8.153], [8.616, 6.021, 7.208], [10.04, 0.685, 4.2], [5.844, 2.738, 1.491], [5.939, 8.54, 5.707], [9.326, 7.997, 8.792], [5.619, 10.035, 3.483], [1.585, 8.534, 5.328], [4.182, 3.722, 7.488], [11.121, 6.351, 7.823], [10.485, 3.679, 7.504], [9.093, 3.027, 9.711], [3.754, 1.61, 6.143]], "Si": [[8.521, 8.895, 4.939], [9.298, 7.433, 3.242], [6.487, 10.512, 2.192], [7.451, 5.066, 6.632], [8.185, 8.477, 0.649], [3.341, 4.436, 8.643], [6.955, 3.893, 1.663], [9.234, 0.087, 8.247], [1.314, 11.15, 0.039], [2.366, 2.431, 10.838], [3.33, 3.172, 6.184], [8.47, 0.493, 4.09], [10.839, 4.831, 4.163], [0.554, 4.263, 1.333], [2.323, 8.452, 3.932], [9.65, 6.415, 8.426], [2.186, 6.772, 1.584], [9.155, 4.276, 10.731], [2.9, 0.276, 5.824], [8.284, 3.337, 4.313], [4.748, 1.519, 1.361], [9.094, 3.093, 8.096], [8.115, 8.722, 7.962], [2.656, 8.693, 10.523], [5.667, 7.537, 6.974], [4.894, 9.308, 4.707]]}}, "run_times": ["melt and quench on the learned potential PET-MAD-S 1.6 (with VASP's single points, to correct its pressure), 6 runs (98 to 103 atoms): 6,355 to 7,536 s each on 4 vCPUs (AMD EPYC).", "r²SCAN+rVV10 relaxation in VASP, 6 runs (98 to 103 atoms): 402 to 936 s each on 16 vCPUs (AMD EPYC, Intel Xeon).", "r²SCAN response to a field in VASP, 4 runs (98 to 100 atoms): 1,456 to 2,805 s each on 16 vCPUs (AMD EPYC, Intel Xeon).", "r²SCAN+rVV10 force constants in VASP, 4 runs (98 to 100 atoms): 565 to 857 s each on 16 vCPUs (AMD EPYC, Intel Xeon).", "r²SCAN+rVV10 elastic constants in VASP, 6 runs (98 to 103 atoms): 1,068 to 1,400 s each on 16 vCPUs (AMD EPYC, Intel Xeon).", "HSE06 levels in VASP, 4 runs (98 to 100 atoms): 184 to 260 s each on 16 vCPUs (AMD EPYC, Intel Xeon).", "r²SCAN optical spectrum in VASP, 4 runs (98 to 100 atoms): 599 to 1,421 s each on 16 vCPUs (AMD EPYC, Intel Xeon).", "r²SCAN response to a field in VASP (again, by damped steps, as the Born charges had missed their sum rule) (98 atoms): 1,667 s on 16 vCPUs (Intel Xeon)."]}